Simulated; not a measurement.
{"formula": "RuSi", "space_group": "P2_13", "property": "a dopant's or impurity's charge states, levels and formation energy", "of": {"defect": "As on Si's site"}, "series": ["Guests on Si's site in RuSi (P2_13)", "As on Si's site in different crystals"], "results": {"r²SCAN": {"method": {"name": "r²SCAN supercell at one k-point, searched from several starting structures in PBEsol, corrected for its size, and set against HSE06's band edges, with the energies of the states that are stable or nearly so from a larger supercell of 160 atoms at four k-points", "program": "VASP 6.6.1 for the supercells and the alignment of the band edges, and our DFT code for the host's permittivities, gap in HSE06 and competing phases, with our own scripts for the search, the relaxations and the size correction", "known_error": "As it's run here, 16 levels of single donors were 0.12 eV from measured ones on average, or 39% of their mean depth. It gave no value for 4 more, which may be the harder ones. For impurities of all sorts it missed our pass mark in Ge, since it lacked over a fifth of the levels and it often mistook the change from one guest to another: 29 levels were 24% of the gap off on average, and mostly too high. The tests of the method as it's run here weren't blind: the calculation, and our rules for which values count, were refined after results on those cases had been seen, though nothing was fitted to them. With earlier builds and no larger supercell, a blind test missed our pass mark on 20 donors, whose depths were 0.15 eV from measured ones on average (75% of the mean depth). Formation energies were checked only for 8 interstitial 3d metals in Si, and were 0.43 eV (16%) from measured ones on average, and mostly too low.", "formation_energies": "They are VASP's, all raised by 0.01 eV, which is our DFT code's difference from it on single points at a charge of +1, each with its own elements. That is because VASP's PAW files here are lighter."}, "values": {"host_band_gap_in_HSE06_eV": 0.74, "stable_charges": [1, 0], "further_charges_may_be_stable": true, "transition_levels": [{"charges": "+1/0", "rests_on": "a hydrogen-like model with r²SCAN's band mass", "above_valence_band_eV": 0.73, "below_conduction_band_eV": 0.01, "kind": "shallow donor"}], "formation_energy_with_fermi_level_at_valence_band_top_eV": {"+1": 0.28, "0": 1.01}, "formation_energy_with_fermi_level_in_mid_gap_eV": 0.65, "growth_for_these_energies": {"favours_the_defect": "most", "chemical_potentials_from_elements_at_0_K_eV": {"As": -0.67, "Si": -1.32}, "in_equilibrium_with": ["elemental Ru", "solid RuAs₂ from the Materials Project"]}}, "bader_charges": {"method": "Bader's partition of r²SCAN's density in our DFT code, on VASP's structures and spins, in units of e. They are usually much smaller than formal charges.", "by_the_cell's_charge": {"+1": {"guest": -0.01, "atom_that_it_replaces": 0.77, "nearest_neighbours": [{"element": "Ru", "count": 7, "mean_charge": -0.64, "in_the_perfect_crystal": -0.77}]}}}, "second_code": {"method": "Our DFT code repeated the stable states in r²SCAN as single points on VASP's structures and spins, with its own PAW files and its own energies of the elements. It then searched each for a lower electronic state, with the spin free and the atoms held. The structures, the band edges, any change in a larger supercell and any hydrogen-like estimate are taken from the first calculation, so those aren't checked.", "formation_energy_from_the_elements_in_mid_gap": {"VASP_eV": 1.29, "dft_eV": 1.3, "difference_as_percent": 0.7}, "search_by_charge": {"+1": "It found no state more than 0.05 eV lower."}}}, "HSE06": {"method": {"name": "HSE06 supercell at one k-point, with the atoms relaxed from where r²SCAN left them after a search in PBEsol, and corrected for its size, with r²SCAN's changes of energy in a larger supercell of 160 atoms at four k-points", "program": "Our DFT code, after the semilocal runs in VASP 6.6.1, with our own scripts for the search, the relaxations and the size correction", "known_error": "As it's run here, 19 levels of single donors were 0.10 eV from measured ones on average, or 32% of their mean depth. It gave no value for 1 more, which may be the harder ones. For impurities of all sorts it missed our pass mark in Ge, since it lacked over a fifth of the levels and it often mistook the change from one guest to another: 30 levels were 24% of the gap off on average, and mostly too high. The tests of the method as it's run here weren't blind: the calculation, and our rules for which values count, were refined after results on those cases had been seen, though nothing was fitted to them. With an earlier build of VASP, no larger supercell and the atoms held, a blind test missed our pass mark on 20 donors, whose depths were 0.13 eV from measured ones on average (59% of the mean depth)."}, "values": {"host_band_gap_eV": 0.74, "stable_charges": [1, 0], "further_charges_may_be_stable": true, "transition_levels": [{"charges": "+1/0", "above_valence_band_eV": 0.49, "below_conduction_band_eV": 0.25, "doubt": "One of its states may have a widely spread carrier, so it is less sure"}]}}, "DD-RSH-CAM": {"method": {"name": "DD-RSH-CAM supercell at one k-point, with the atoms relaxed from where r²SCAN left them after a search in PBEsol, and corrected for its size, with r²SCAN's changes of energy in a larger supercell of 160 atoms at four k-points", "program": "Our DFT code, after the semilocal runs in VASP 6.6.1, with our own scripts for the search, the relaxations and the size correction", "known_error": "As it's run here, 20 levels of single donors were 0.15 eV from measured ones on average, or 50% of their mean depth, and mostly too deep. For impurities of all sorts it missed our pass mark in Ge, since it lacked over a fifth of the levels and it often mistook the change from one guest to another: 30 levels were 23% of the gap off on average, and mostly too high. The tests of the method as it's run here weren't blind: the calculation, and our rules for which values count, were refined after results on those cases had been seen, though nothing was fitted to them. With an earlier build of VASP, no larger supercell and the atoms held, a blind test missed our pass mark on 17 donors, whose depths were 0.19 eV from measured ones on average (79% of the mean depth)."}, "values": {"host_band_gap_eV": 0.47, "stable_charges": [1, 0], "further_charges_may_be_stable": true, "transition_levels": [{"charges": "+1/0", "above_valence_band_eV": 0.3, "below_conduction_band_eV": 0.17, "doubt": "One of its states may have a widely spread carrier, so it is less sure"}]}}}, "agreement": "The functionals r²SCAN, HSE06 and DD-RSH-CAM agree that this defect can turn positive (a donor level), and that it is stable at a charge of +1 and 0. A level counts here however deep it is, and needn't dope the crystal. Further charges may be stable in each. The one level that can be compared is (+1/0): r²SCAN, HSE06 and DD-RSH-CAM put it 99%, 66% and 64% of the way up their gaps, and differ by 35% of the gap. In r²SCAN it is taken as shallow, with a hydrogen-like model's depth. These results aren't independent: the hybrids start from r²SCAN's structures and spins, or from each other's, and try no other charge, and r²SCAN takes HSE06's band edges.", "formation_energy_from_the_elements_in_mid_gap": {"about": "The guest comes from its element at 0 K, and any atom that it replaces returns to its own, so no compound limits their chemical potentials. The Fermi level is in the middle of HSE06's gap, and each method has its own lowest charge there. The elements have r²SCAN's structures and magnetic orders in each method, but for weak moments and moves worth under 0.05 eV, and any change that r²SCAN found in a larger supercell is added in each. Unless it's noted otherwise, the r²SCAN and rev-vdW-DF2 values are VASP's, shifted by our DFT code's difference from it on single points in r²SCAN. The HSE06 value comes from the same code and supercells as its levels, with no dispersion forces. The rev-vdW-DF2 value comes from single points in VASP on r²SCAN's structures and spins, at each charge within 0.5 eV of the lowest in r²SCAN. HSE06's and rev-vdW-DF2's formation energies haven't been checked against measurements.", "r²SCAN": {"program": "VASP, shifted towards our DFT code", "charge": 1, "energy_eV": 1.3}, "HSE06": {"program": "our DFT code", "charge": 1, "energy_eV": 1.36, "by_charge_with_fermi_level_at_valence_band_top_eV": {"+1": 0.99, "0": 1.48}}, "rev-vdW-DF2": {"program": "VASP, shifted towards our DFT code", "charge": 1, "energy_eV": 1.25}, "agreement": {"on_the_sign": "they agree", "spread_eV": 0.11, "spread_as_percent_of_the_mean_size": 8}}, "explaining_quantities": {"about": "These are for the first supercell, and the charges that came out stable, except those whose energy is only an estimate. Each functional relaxes from the last one's structure, and stops once it's predicted to gain under 8 meV more (16 in r²SCAN, after its first step), so distances may be a few hundredths of an Å off its own minimum, or still the last one's. One k-point can split bonds that should be equal, by as much as 6% for a soft centre in a narrow gap, and so a splitting of that size doesn't show a real distortion. A guest's move off its site may be false too. Orbitals are Kohn–Sham ones at the supercell's one k-point, which misses the band edges, and count from that functional's own valence-band top with no correction for the cell's charge, so they aren't transition levels. The nearest atoms needn't all be bonded.", "host_band_edges_on_r²SCAN's_structure_with_the_mean_potentials_aligned": {"r²SCAN": {"valence_band_top_eV": 0.0, "conduction_band_bottom_eV": 0.29}, "HSE06": {"valence_band_top_eV": -0.31, "conduction_band_bottom_eV": 0.43}}, "host_static_permittivity_in_r²SCAN_principal_values": [49.6, 49.6, 49.6], "r²SCAN": {"moments_and_shares": "within VASP's atomic spheres", "nearest_atoms_of_the_replaced_atom_Å": {"Ru": [2.38, 2.41, 2.41, 2.42, 2.69, 2.69, 2.69], "Si": [2.92, 2.92, 2.93, 2.93, 2.93]}, "by_charge": {"+1": {"no_atom_moved_in_this_functional": true, "nearest_atoms_Å": {"Ru": [2.4, 2.41, 2.42, 2.42, 2.7, 2.71, 2.71], "Si": [2.96, 2.97, 2.97, 2.97, 2.97]}, "guest_off_its_site_Å": 0.01, "largest_move_of_a_host_atom_Å": 0.05, "the_cell's_moment_μB": 0, "highest_filled_orbital": {"eV": -0.11, "percent_on_the_guest": 0}, "lowest_empty_orbital": {"eV": 0.27, "percent_on_the_guest": 0}}}}, "HSE06": {"moments_and_shares": "Hirshfeld's and Voronoi's, in our DFT code", "nearest_atoms_of_the_replaced_atom_Å": {"Ru": [2.37, 2.4, 2.4, 2.41, 2.7, 2.71, 2.71], "Si": [2.92, 2.92, 2.93, 2.93, 2.93]}, "by_charge": {"+1": {"nearest_atoms_Å": {"Ru": [2.38, 2.41, 2.41, 2.41, 2.72, 2.73, 2.73], "Si": [2.96, 2.97, 2.97, 2.97, 2.98]}, "guest_off_its_site_Å": 0.0, "largest_move_of_a_host_atom_Å": 0.05, "the_cell's_moment_μB": 0, "highest_filled_orbital": {"eV": -0.18, "percent_on_the_guest": 1}, "lowest_empty_orbital": {"eV": 0.73, "percent_on_the_guest": 0}}, "0": {"nearest_atoms_Å": {"Ru": [2.37, 2.41, 2.42, 2.42, 2.72, 2.74, 2.74], "Si": [2.95, 2.96, 2.96, 2.97, 2.99]}, "guest_off_its_site_Å": 0.01, "largest_move_of_a_host_atom_Å": 0.06, "the_cell's_moment_μB": 1, "moment_on_the_guest_μB": 0.01, "highest_filled_orbital": {"eV": 0.13, "percent_on_the_guest": 1}, "lowest_empty_orbital": {"eV": 0.75, "percent_on_the_guest": 0}}}}, "DD-RSH-CAM": {"moments_and_shares": "Hirshfeld's and Voronoi's, in our DFT code", "nearest_atoms_of_the_replaced_atom_Å": {"Ru": [2.38, 2.41, 2.41, 2.41, 2.69, 2.7, 2.7], "Si": [2.92, 2.92, 2.93, 2.93, 2.93]}, "by_charge": {"+1": {"no_atom_moved_in_this_functional": true, "nearest_atoms_Å": {"Ru": [2.39, 2.41, 2.41, 2.42, 2.71, 2.72, 2.72], "Si": [2.96, 2.97, 2.97, 2.97, 2.97]}, "guest_off_its_site_Å": 0.01, "largest_move_of_a_host_atom_Å": 0.05, "the_cell's_moment_μB": 0, "highest_filled_orbital": {"eV": -0.12, "percent_on_the_guest": 1}, "lowest_empty_orbital": {"eV": 0.44, "percent_on_the_guest": 0}}, "0": {"nearest_atoms_Å": {"Ru": [2.39, 2.42, 2.42, 2.43, 2.72, 2.72, 2.73], "Si": [2.97, 2.97, 2.97, 2.97, 2.98]}, "guest_off_its_site_Å": 0.01, "largest_move_of_a_host_atom_Å": 0.05, "the_cell's_moment_μB": 1, "moment_on_the_guest_μB": 0.0, "highest_filled_orbital": {"eV": 0.18, "percent_on_the_guest": 0}, "lowest_empty_orbital": {"eV": 0.46, "percent_on_the_guest": 0}}}}}, "structure": {"host": {"relaxed_in": "r²SCAN", "relaxed_by": "our DFT code", "cell": {"a": 4.705}, "sites": [["Ru", "4a", 0.1206, 0.1206, 0.1206], ["Si", "4a", 0.4124, 0.4124, 0.4124]], "starting_structure": "a calculated one from the Materials Project"}, "defect_in_r²SCAN": {"supercell_vectors_Å": [[0.0, -4.705, -9.41], [-9.41, 0.0, 4.705], [-4.705, 9.41, 0.0]], "the_16_nearest_atoms_from_the_guest_by_charge_Å": {"+1": [["Ru", -1.38, -1.39, -1.38], ["Ru", 2.2, 0.97, -0.15], ["Ru", -0.14, 2.2, 1.0], ["Ru", 0.99, -0.17, 2.2], ["Ru", -2.52, 0.96, -0.15], ["Ru", 0.98, -0.17, -2.52], ["Ru", -0.15, -2.53, 0.98], ["Si", -1.56, 0.83, -2.38], ["Si", 0.85, 2.38, -1.55], ["Si", -1.56, 0.84, 2.38], ["Si", -2.38, -1.57, 0.84], ["Si", 0.84, -2.39, -1.56], ["Si", 2.38, -1.57, 0.85], ["Ru", -1.36, 3.31, -1.38], ["Ru", -1.37, -1.37, 3.31], ["Ru", 3.32, -1.39, -1.37]]}}}, "notes": {"on all the methods": ["Charges from +1 to −1 were calculated, in a supercell of 72 atoms whose images lie 10.5 Å apart. There, at one mean-value k-point, away from Γ, VASP relaxed 15 defect structures with PBEsol, and then, with r²SCAN, the best at each charge that the defect held. A relaxation stops, often at its first step in the second functional, once it is predicted to gain under 4 meV more in the first or 8 meV in the second (16 after its first step), and that gain is counted. One that runs out of steps may have up to 50 meV left. The size correction (after Kumagai and Oba) uses a static permittivity of 50. Across a direct gap of only 0.43 eV that permittivity may be too large, and so the correction too small. Of the structures in PBEsol, 4 began from random distortions, at a charge of +1. Where PBEsol left other forms near the best there, the lowest few were relaxed in r²SCAN too. That stage found no clearly lower state that is counted.", "Only the nearest neighbours are listed, so longer bonds may be left out.", "Every value leaves out spin–orbit coupling, which in r²SCAN narrows the host's gap by 0.07 eV (25%).", "The host was relaxed with its symmetry kept. On a coarser k-mesh that both codes took, VASP's gap with the supercell's PAW files differs from our DFT code's in HSE06 by −0.002 eV (−0.3%), and in DD-RSH-CAM by −0.002 eV (−0.4%).", "DD-RSH-CAM's share of exact exchange comes from the electronic permittivity in r²SCAN, and wasn't made self-consistent. Fitted to the screening in the random-phase approximation on r²SCAN's bands, its inverse range is 1.54 Å⁻¹.", "The search can still miss a lower structure. In 91 settled defects of a random sample, twelve further random starting structures at each charge that they held lowered the least energy at some Fermi level by over 0.1 eV in 11, in r²SCAN's first supercell. The median of those falls was 0.4 eV (17% of the gap), and the largest 1.9 eV. Counting unstable charges too, 27 of 424 states fell by over 0.1 eV. This record's values include no such further random structures.", "To scale any error here, 0.1 eV is 13% of this crystal's gap in HSE06. The tests and other runs of ours that the methods' notes cite mostly used earlier builds of the programs."], "on r²SCAN": ["Aligned by the mean electrostatic potential, HSE06's valence-band top lies 0.31 eV below r²SCAN's, and its conduction-band bottom 0.14 eV above r²SCAN's, whose gap is 0.29 eV with the supercell's settings. Unless it is said below, a deep level stays put while those edges move, so its depth changes by that edge's shift.", "With r²SCAN, VASP also relaxed the states that are stable or nearly so in a larger supercell, of 160 atoms whose images lie 14.1 Å apart, and corrected them likewise. That changed their energies by +0.01 eV at +1. In that cell they and the perfect crystal were last relaxed with four k-points in place of one, which by itself changed their energies by up to 0.01 eV. The results include those changes, while the structures are the first cell's. Any other charge takes the change of the nearest one that was repeated. Counting from the valence-band top, the first cell alone gave (+1/0) shallow, about 0.011 eV from the conduction-band bottom by a hydrogen-like model.", "The level (+1/0) is shallow: no deeper state of its electron was found by a search that began in PBEsol, and a hydrogen-like model with a calculated band mass of 2 free-electron masses binds it by roughly 0.011 eV.", "At a charge of +1, it has 7 Ru at 2.40 to 2.71 Å, where Si had 7 Ru at 2.38 to 2.70 Å.", "At a charge of −1 the extra electrons spread widely from each of the search's usual starting structures that settled in PBEsol, whose conduction band lies too low. So four distorted starting structures were relaxed again at a k-point where that band lies 0.09 eV higher. None gave a settled structure with those electrons localised in the gap. A DX centre isn't ruled out.", "The chemical potentials rest on energies at 0 K in r²SCAN, by our DFT code, of the elements, the host and any competing phases, each relaxed within its symmetry and searched for lower magnetic states in small cells. Those phases were picked from lists of known and predicted crystals by earlier calculations and learned potentials' estimates, so one may have been missed. Unmeasured cells that seem to be only the host with a little of the guest weren't counted."], "on HSE06": ["Our DFT code then relaxed the perfect cell and two of the defect's structures in HSE06, on the same lattice. The perfect cell's atoms moved by up to 0.02 Å, which gained 0.09 eV, and the defect's structures were given the same moves beforehand. The valence-band top and the gap of 0.74 eV are HSE06's by our DFT code for the crystal's own cell, whose atoms were relaxed likewise, but on a k-mesh and with its symmetry kept. That hardly changed the gap.", "A carrier that is widely spread in r²SCAN isn't shown to be localised in the hybrid. Such an electron's level is less sure.", "At each structure's end our DFT code searched for a lower electronic state, with the net spin free. The atoms were held in that search, so it can miss a state that is lower only once they have moved. For the states that count it found none more than 0.03 eV lower.", "With r²SCAN, VASP also relaxed the states that are stable or nearly so in a larger supercell, of 160 atoms whose images lie 14.1 Å apart, and corrected them likewise. That changed their energies by +0.01 eV at +1. In that cell they and the perfect crystal were last relaxed with four k-points in place of one, which by itself changed their energies by up to 0.01 eV. HSE06 wasn't run in that cell, and its energies at those charges are given the same changes. Any other charge takes the change of the nearest one that was repeated.", "As the Fermi level rises through the gap, the defect's charge goes from +1 to 0. (+1/0) lies 0.49 eV above the valence-band top and 0.25 eV below the conduction-band bottom. No negative state was found to be stable in the gap.", "Counting from the valence-band top, the study from r²SCAN's energies, in the same gap, has (+1/0) shallow, about 0.011 eV from the conduction-band bottom by a hydrogen-like model.", "At a charge of +1, it has 7 Ru at 2.38 to 2.73 Å, where Si had 7 Ru at 2.36 to 2.72 Å. At a charge of 0, with one unpaired electron and 63% of the atoms' spin on three Ru, it has 7 Ru at 2.37 to 2.74 Å, where Si had 7 Ru at 2.36 to 2.72 Å.", "The defect's own relaxation in HSE06 gained 0.00 eV at +1 and 0.04 eV at 0.", "The following capture's numbers are only for information, and aren't settled, since a carrier has a wide orbital, which so small a cell confines. At a charge of 0 the defect can capture a hole from the valence-band top, which frees 0.49 eV. The atoms then move, by 1.3 amu^½ Å in mass-weighted distance, and give 0.15 eV to phonons, so the emission peaks at 0.34 eV. Of that relaxation, 0.02 eV is the correction for the cell's size, mostly for the ions' polarisation beyond it. The motion and its forces are only those within the cell. By the forces that set off that motion, the phonons' mean energy is 35 meV, and so the Huang–Rhys factor is 4.3. That makes the band 0.17 eV wide at half its height in the cold, and 0.22 eV at 300 K. The two states' parabolas cross 0.19 eV up, which is the classical barrier to capture without light. Any error in HSE06's gap passes into these energies.", "At a charge of −1 the extra electrons spread widely from each of the search's usual starting structures that settled in PBEsol, whose conduction band lies too low. So four distorted starting structures were relaxed again at a k-point where that band lies 0.09 eV higher. None gave a settled structure with those electrons localised in the gap. A DX centre isn't ruled out."], "on DD-RSH-CAM": ["Our DFT code then relaxed the perfect cell and two of the defect's structures in DD-RSH-CAM, on the same lattice. The perfect cell's atoms moved by up to 0.01 Å, which gained 0.03 eV, and the defect's structures were given the same moves beforehand. The valence-band top and the gap of 0.47 eV are DD-RSH-CAM's by our DFT code for the crystal's own cell, whose atoms were relaxed likewise, but on a k-mesh and with its symmetry kept. That hardly changed the gap. DD-RSH-CAM's share of exact exchange falls from 100% at short range to 3% at long range, which is the inverse of the crystal's electronic permittivity, and is half way between at 0.3 Å. Where a band edge is made of d levels whose shell isn't full, DD-RSH-CAM's gap can be far too wide: by 1 to 3 eV in the monoxides from MnO to NiO (Liu et al., 2020, J. Phys.: Condens. Matter 32, 015502). In our tests it is 0.7 eV too wide in TiO₂, whose shell is empty, and in LiCoO₂, whose cobalt has no moment, it is 6.5 eV where HSE06 gives 4.2.", "A carrier that is widely spread in r²SCAN isn't shown to be localised in the hybrid. Such an electron's level is less sure.", "At each structure's end our DFT code searched for a lower electronic state, with the net spin free. The atoms were held in that search, so it can miss a state that is lower only once they have moved. For the states that count it found none more than 0.03 eV lower.", "With r²SCAN, VASP also relaxed the states that are stable or nearly so in a larger supercell, of 160 atoms whose images lie 14.1 Å apart, and corrected them likewise. That changed their energies by +0.01 eV at +1. In that cell they and the perfect crystal were last relaxed with four k-points in place of one, which by itself changed their energies by up to 0.01 eV. DD-RSH-CAM wasn't run in that cell, and its energies at those charges are given the same changes. Any other charge takes the change of the nearest one that was repeated.", "As the Fermi level rises through the gap, the defect's charge goes from +1 to 0. (+1/0) lies 0.30 eV above the valence-band top and 0.17 eV below the conduction-band bottom. No negative state was found to be stable in the gap.", "Counting from the valence-band top, the study from r²SCAN's energies, in HSE06's gap of 0.7 eV, has (+1/0) shallow, about 0.011 eV from the conduction-band bottom by a hydrogen-like model.", "At a charge of +1, it has 7 Ru at 2.39 to 2.72 Å, where Si had 7 Ru at 2.37 to 2.71 Å. At a charge of 0, with one unpaired electron, it has 7 Ru at 2.39 to 2.73 Å, where Si had 7 Ru at 2.37 to 2.71 Å.", "The defect's own relaxation in DD-RSH-CAM gained 0.00 eV at +1 and 0.01 eV at 0.", "The following capture's numbers are only for information, and aren't settled, since a carrier has a wide orbital, which so small a cell confines. At a charge of 0 the defect can capture a hole from the valence-band top, which frees 0.30 eV. The atoms then move, by 0.7 amu^½ Å in mass-weighted distance, and give 0.04 eV to phonons, so the emission peaks at 0.26 eV. They relax too little within the cell for the phonons' energy to be told from noise, but by a classical estimate the band is 0.11 eV wide at half its height at 300 K. As it came, that energy is 33 meV, for a Huang–Rhys factor of 1.3, which is only for information. The two states' parabolas cross 0.38 eV up, which is the classical barrier to capture without light. Any error in DD-RSH-CAM's gap passes into these energies.", "At a charge of −1 the extra electrons spread widely from each of the search's usual starting structures that settled in PBEsol, whose conduction band lies too low. So four distorted starting structures were relaxed again at a k-point where that band lies 0.09 eV higher. None gave a settled structure with those electrons localised in the gap. A DX centre isn't ruled out."]}, "run_times": ["HSE06 single point, with a search for lower states, in our DFT code, 2 runs (72 atoms): 328 to 396 s each on 8 vCPUs (AMD EPYC, Intel Xeon).", "HSE06 relaxation, with a search for lower states, in our DFT code, 3 runs (72 atoms): 187 to 1,018 s each on 8 vCPUs (AMD EPYC).", "HSE06 band edges of the host in our DFT code (8 atoms): 9 s on 16 vCPUs (AMD EPYC).", "HSE06 relaxation of the host's own cell in our DFT code (8 atoms): 15 s on 8 vCPUs (AMD EPYC).", "HSE06 band edges of the host in our DFT code (8 atoms): 16 s on 8 vCPUs (Intel Xeon).", "DD-RSH-CAM single point, with a search for lower states, in our DFT code, 2 runs (72 atoms): 290 to 441 s each on 8 vCPUs (AMD EPYC, Intel Xeon).", "DD-RSH-CAM relaxation, with a search for lower states, in our DFT code, 3 runs (72 atoms): 166 to 1,843 s each on 8 vCPUs (AMD EPYC, Intel Xeon).", "DD-RSH-CAM band edges of the host in our DFT code (8 atoms): 11 s on 16 vCPUs (AMD EPYC).", "DD-RSH-CAM relaxation of the host's own cell in our DFT code (8 atoms): 20 s on 8 vCPUs (AMD EPYC).", "DD-RSH-CAM band edges of the host in our DFT code (8 atoms): 23 s on 8 vCPUs (AMD EPYC).", "HSE06 single point of a reference in our DFT code, 2 runs (2 atoms): 9 to 110 s each on 8 vCPUs (AMD EPYC, Intel Xeon).", "r²SCAN single point, with a search for lower states, in our DFT code, 2 runs (72 atoms): 291 to 452 s each on 8 vCPUs (Intel Xeon).", "r²SCAN single point of a reference in our DFT code, 2 runs (2 atoms): 3 to 5 s each on 8 vCPUs (AMD EPYC)."]}